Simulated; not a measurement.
{"formula": "Sc7SbS5", "space_group": "Cmcm", "property": "electric field gradients and quadrupole couplings", "method": {"name": "r²SCAN", "program": "dft", "known_error": "In our tests on 74 crystals, 83 quadrupole couplings of various elements lay typically 10% from the measured ones, and within 25% four times in five, though small ones can be far off."}, "notes": ["The gradients are for atoms at rest. Vzz is the tensor's principal value of largest size. A coupling is the size of eQVzz/h, for the isotope's tabulated quadrupole moment Q (Stone, IAEA, INDC(NDS)-0833, 2021). A site's number counts its element's sites in the structure's order.", "Spin–orbit coupling is left out, which can move the gradients at and beside Sb. In our tests it moved some heavy elements' by next to nothing, and Bi's in Bi₂Se₃ by over half."], "values": {"sites": {"Sc1": {"Vzz_1e21_V_per_m2": 1.91, "asymmetry": 0.17, "isotope": "45Sc", "quadrupole_coupling_size_MHz": 10.2, "highest_NQR_line_MHz": 2.17}, "Sc2": {"Vzz_1e21_V_per_m2": 1.63, "asymmetry": 0.02, "isotope": "45Sc", "quadrupole_coupling_size_MHz": 8.69, "highest_NQR_line_MHz": 1.86}, "Sc3": {"Vzz_1e21_V_per_m2": -1.75, "asymmetry": 0.02, "isotope": "45Sc", "quadrupole_coupling_size_MHz": 9.33, "highest_NQR_line_MHz": 2.0}, "Sc4": {"Vzz_1e21_V_per_m2": -1.45, "asymmetry": 0.18, "isotope": "45Sc", "quadrupole_coupling_size_MHz": 7.71, "highest_NQR_line_MHz": 1.65}, "Sb": {"Vzz_1e21_V_per_m2": -11.0, "asymmetry": 0.71, "Vzz_axis": "along a", "isotope": "121Sb", "quadrupole_coupling_size_MHz": 145, "highest_NQR_line_MHz": 40.2}, "S1": {"Vzz_1e21_V_per_m2": -0.65, "asymmetry": 0.8, "isotope": "33S", "quadrupole_coupling_size_MHz": 1.1, "highest_NQR_line_MHz": 0.603}, "S2": {"Vzz_1e21_V_per_m2": -0.98, "asymmetry": 0.38, "isotope": "33S", "quadrupole_coupling_size_MHz": 1.65, "highest_NQR_line_MHz": 0.842}, "S3": {"Vzz_1e21_V_per_m2": -1.09, "asymmetry": 0.59, "isotope": "33S", "quadrupole_coupling_size_MHz": 1.84, "highest_NQR_line_MHz": 0.969}}}, "structure": {"cell": {"a": 3.745, "b": 12.142, "c": 21.814}, "sites": [["Sc", "4c", 0, 0.4832, 0.25], ["Sc", "8f", 0, 0.0955, 0.6143], ["Sc", "8f", 0, 0.1755, 0.1735], ["Sc", "8f", 0, 0.3602, 0.5364], ["Sb", "4c", 0, 0.803, 0.25], ["S", "4a", 0, 0, 0], ["S", "8f", 0, 0.2747, 0.0716], ["S", "8f", 0, 0.4555, 0.6403]], "relaxed_in": "r²SCAN", "starting_structure": "a calculated one from the Alexandria database"}, "ground_state": {"method": "r²SCAN", "program": "dft", "energy_above_hull_meV_per_atom": 17, "magnetic_order": "none"}, "notes_on_the_results": {"notes": ["By Löwdin's projections, Sb's p orbital along the axis of Vzz holds 1.36 electrons, and the two across it 1.35 each on average. These counts move charge from anions to cations, so they compare only between sites with like neighbours, and to about 0.03 electron. In our tests an imbalance of under 0.2 electron followed the gradient poorly.", "At Sc1, Sc2, Sc3, Sc4, S1, S2 and S3, a coarser mesh of k-points may change the gradient by up to a quarter, or by 0.04 × 10²¹ V/m² where it is small."]}, "run_times": {"this_property": ["r²SCAN single point with electric field gradients, 2 runs (26 atoms): 18 s (108 k-points) and 32 s (300 k-points) on 16 vCPUs (AMD EPYC).", "r²SCAN single point (26 atoms, 216 k-points): 40 s on 16 vCPUs (AMD EPYC).", "Together these used 24 vCPU-minutes."]}}